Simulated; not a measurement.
{"series": "A molecule breaks one of a surface atom's bonds (the proton's relay: none; the surface: α-cristobalite SiO₂(101) with 4.9 single silanols per nm²; the site: 1; the bond: to *O (a back bond); the atom's end groups: F₃; the atom's bonds to the solid: 1; the earlier steps: 2 × HF; the reacting element: Ti)", "what_changes": "the etchant", "about": "These values are gathered from the members' own records, and the series may have further members that aren't given here. A pair of members is compared in the methods that have both. The methods disagree on it if two put it in opposite orders, each by more than any stated margin, and it's otherwise too close to tell if one is within that margin. Signs are counted likewise. A percentage is null where the mean size is within the margin. Agreement between methods doesn't show that they're right.", "quantities": [{"quantity": "the barrier from the lowest earlier minimum on the surface to the saddle, in eV", "methods_and_checks": ["Plane-wave PAW DFT on slabs in VASP 6.6.1, with no zero-point terms. A learned potential proposed the structures, r²SCAN+rVV10 converged them, and any other method is a single point on those. Where 17 saddles from the same search were set against experiments, mostly for small molecules on silicon and metals, r²SCAN+rVV10's energy from the gas was off by 0.38 eV on average (70% of their mean size), and too low in 16. Against seven measured activation energies of eliminations from silanes, halodisilanes and germanes in the gas, r²SCAN+rVV10 with zero-point terms was off by 0.18 eV on average (8%), and missed our mark on the changes between like reactions (0.28 eV off, or about 100% of their mean size). On those molecules ωB97M-V (7%) and CCSD(T) (5%) met our marks. The highest step of one atom's removal didn't predict the measured activation energies of eight whole etches of Si and SiO₂, and missed our mark. Three of those, all by halogens or their atoms, had a stage for which no path to a stable product was found, and the other five were off by 0.8 eV on average (about 80%). These checks, and any counts of repeated searches, are from calculations in our DFT code, another code. The quickest 26 of 28 steps that were searched afresh in both codes had the same sort of outcome, though in one a search found only a part of the path. Their r²SCAN+rVV10 barriers and other energies differed by a mean 0.018 eV (under 2%), and by at most 0.05 eV but for two reaction energies (0.13 and 0.28 eV), whose searches probably found different products. The other 2 weren't compared. RPBE has no dispersion term, so can put a state that dispersion binds, as it does a large adsorbed molecule, far too high. The methods' agreement is therefore also counted without it. A value “on a cluster” is a hybrid's on the slab, corrected to the named method on a cluster that is cut from it, and so isn't independent of that hybrid's."], "members": [{"member": "HF", "note": "Its own record lists a doubt. It counts from an adsorbed form off the path, and 0.81 eV of it in r²SCAN+rVV10 is only the rise from there to the path's start.", "r²SCAN+rVV10": 1.04, "HSE06-D3(BJ)": 1.16, "rev-vdW-DF2": 1.05, "RPBE": 1.13}, {"member": "H₂O", "note": "Its own record lists a doubt. It counts from an adsorbed form off the path, and 0.49 eV of it in r²SCAN+rVV10 is only the rise from there to the path's start. Its path starts after some of the surface's atoms have changed their bonds, whose barrier wasn't calculated.", "r²SCAN+rVV10": 1.12, "HSE06-D3(BJ)": 1.17, "rev-vdW-DF2": 1.12, "RPBE": 1.27}], "agreement": {"margin": 0.03, "all methods but RPBE": {"on_each_member's_sign": {"agree": 2, "disagree": 0}, "on_each_pair's_order": {"agree": 0, "disagree": 0, "too_close_to_tell": 1}}, "all methods": {"on_each_member's_sign": {"agree": 2, "disagree": 0}, "on_each_pair's_order": {"agree": 0, "disagree": 0, "too_close_to_tell": 1}}, "HSE06-D3(BJ) against r²SCAN+rVV10": {"on_each_member's_sign": {"agree": 2, "disagree": 0}, "on_each_pair's_order": {"agree": 0, "disagree": 0, "too_close_to_tell": 1}, "mean_difference": 0.085, "mean_absolute_difference_as_percent_of_the_mean_size": 7.9, "mean_absolute_difference_in_changes_between_members_as_percent_of_their_mean_size": 87.5}, "rev-vdW-DF2 against r²SCAN+rVV10": {"on_each_member's_sign": {"agree": 2, "disagree": 0}, "on_each_pair's_order": {"agree": 1, "disagree": 0}, "mean_difference": 0.005, "mean_absolute_difference_as_percent_of_the_mean_size": 0.5, "mean_absolute_difference_in_changes_between_members_as_percent_of_their_mean_size": 12.5}, "RPBE against r²SCAN+rVV10": {"on_each_member's_sign": {"agree": 2, "disagree": 0}, "on_each_pair's_order": {"agree": 1, "disagree": 0}, "mean_difference": 0.12, "mean_absolute_difference_as_percent_of_the_mean_size": 11.1, "mean_absolute_difference_in_changes_between_members_as_percent_of_their_mean_size": 75.0}}}, {"quantity": "the largest rise on the whole way from the reactants to the products, any desorption included, in eV", "methods_and_checks": ["Plane-wave PAW DFT on slabs in VASP 6.6.1, with no zero-point terms. A learned potential proposed the structures, r²SCAN+rVV10 converged them, and any other method is a single point on those. Where 17 saddles from the same search were set against experiments, mostly for small molecules on silicon and metals, r²SCAN+rVV10's energy from the gas was off by 0.38 eV on average (70% of their mean size), and too low in 16. Against seven measured activation energies of eliminations from silanes, halodisilanes and germanes in the gas, r²SCAN+rVV10 with zero-point terms was off by 0.18 eV on average (8%), and missed our mark on the changes between like reactions (0.28 eV off, or about 100% of their mean size). On those molecules ωB97M-V (7%) and CCSD(T) (5%) met our marks. The highest step of one atom's removal didn't predict the measured activation energies of eight whole etches of Si and SiO₂, and missed our mark. Three of those, all by halogens or their atoms, had a stage for which no path to a stable product was found, and the other five were off by 0.8 eV on average (about 80%). These checks, and any counts of repeated searches, are from calculations in our DFT code, another code. The quickest 26 of 28 steps that were searched afresh in both codes had the same sort of outcome, though in one a search found only a part of the path. Their r²SCAN+rVV10 barriers and other energies differed by a mean 0.018 eV (under 2%), and by at most 0.05 eV but for two reaction energies (0.13 and 0.28 eV), whose searches probably found different products. The other 2 weren't compared. RPBE has no dispersion term, so can put a state that dispersion binds, as it does a large adsorbed molecule, far too high. The methods' agreement is therefore also counted without it. A value “on a cluster” is a hybrid's on the slab, corrected to the named method on a cluster that is cut from it, and so isn't independent of that hybrid's."], "members": [{"member": "HF", "note": "Its own record lists a doubt. It counts from an adsorbed form off the path, and 0.81 eV of it in r²SCAN+rVV10 is only the rise from there to the path's start. In r²SCAN+rVV10 its surface after the step lies 0.24 eV above the lowest product found, so a better way to the gas may need up to that much less.", "r²SCAN+rVV10": 1.2, "HSE06-D3(BJ)": 1.16, "rev-vdW-DF2": 1.05, "RPBE": 1.13}, {"member": "H₂O", "note": "Its own record lists a doubt. Its path starts after some of the surface's atoms have changed their bonds, whose barrier wasn't calculated.", "r²SCAN+rVV10": 1.7, "HSE06-D3(BJ)": 1.56, "rev-vdW-DF2": 1.42, "RPBE": 1.27}], "agreement": {"margin": 0.03, "all methods but RPBE": {"on_each_member's_sign": {"agree": 2, "disagree": 0}, "on_each_pair's_order": {"agree": 1, "disagree": 0}}, "all methods": {"on_each_member's_sign": {"agree": 2, "disagree": 0}, "on_each_pair's_order": {"agree": 1, "disagree": 0}}, "HSE06-D3(BJ) against r²SCAN+rVV10": {"on_each_member's_sign": {"agree": 2, "disagree": 0}, "on_each_pair's_order": {"agree": 1, "disagree": 0}, "mean_difference": -0.09, "mean_absolute_difference_as_percent_of_the_mean_size": 6.2, "mean_absolute_difference_in_changes_between_members_as_percent_of_their_mean_size": 20.0}, "rev-vdW-DF2 against r²SCAN+rVV10": {"on_each_member's_sign": {"agree": 2, "disagree": 0}, "on_each_pair's_order": {"agree": 1, "disagree": 0}, "mean_difference": -0.215, "mean_absolute_difference_as_percent_of_the_mean_size": 14.8, "mean_absolute_difference_in_changes_between_members_as_percent_of_their_mean_size": 26.0}, "RPBE against r²SCAN+rVV10": {"on_each_member's_sign": {"agree": 2, "disagree": 0}, "on_each_pair's_order": {"agree": 1, "disagree": 0}, "mean_difference": -0.25, "mean_absolute_difference_as_percent_of_the_mean_size": 17.2, "mean_absolute_difference_in_changes_between_members_as_percent_of_their_mean_size": 72.0}}}, {"quantity": "the saddle's energy from the gas, in eV", "methods_and_checks": ["Plane-wave PAW DFT on slabs in VASP 6.6.1, with no zero-point terms. A learned potential proposed the structures, r²SCAN+rVV10 converged them, and any other method is a single point on those. Where 17 saddles from the same search were set against experiments, mostly for small molecules on silicon and metals, r²SCAN+rVV10's energy from the gas was off by 0.38 eV on average (70% of their mean size), and too low in 16. Against seven measured activation energies of eliminations from silanes, halodisilanes and germanes in the gas, r²SCAN+rVV10 with zero-point terms was off by 0.18 eV on average (8%), and missed our mark on the changes between like reactions (0.28 eV off, or about 100% of their mean size). On those molecules ωB97M-V (7%) and CCSD(T) (5%) met our marks. The highest step of one atom's removal didn't predict the measured activation energies of eight whole etches of Si and SiO₂, and missed our mark. Three of those, all by halogens or their atoms, had a stage for which no path to a stable product was found, and the other five were off by 0.8 eV on average (about 80%). These checks, and any counts of repeated searches, are from calculations in our DFT code, another code. The quickest 26 of 28 steps that were searched afresh in both codes had the same sort of outcome, though in one a search found only a part of the path. Their r²SCAN+rVV10 barriers and other energies differed by a mean 0.018 eV (under 2%), and by at most 0.05 eV but for two reaction energies (0.13 and 0.28 eV), whose searches probably found different products. The other 2 weren't compared. RPBE has no dispersion term, so can put a state that dispersion binds, as it does a large adsorbed molecule, far too high. The methods' agreement is therefore also counted without it. A value “on a cluster” is a hybrid's on the slab, corrected to the named method on a cluster that is cut from it, and so isn't independent of that hybrid's."], "members": [{"member": "HF", "note": "Its own record lists a doubt.", "r²SCAN+rVV10": 0.3, "HSE06-D3(BJ)": 0.51, "rev-vdW-DF2": 0.38, "RPBE": 0.82, "ωB97M-V on a cluster": 0.52}, {"member": "H₂O", "note": "Its own record lists a doubt. Its path starts after some of the surface's atoms have changed their bonds, whose barrier wasn't calculated.", "r²SCAN+rVV10": 0.25, "HSE06-D3(BJ)": 0.38, "rev-vdW-DF2": 0.32, "RPBE": 0.93, "ωB97M-V on a cluster": 0.47}], "agreement": {"margin": 0.03, "all methods but RPBE and ωB97M-V on a cluster": {"on_each_member's_sign": {"agree": 2, "disagree": 0}, "on_each_pair's_order": {"agree": 1, "disagree": 0}}, "all methods": {"on_each_member's_sign": {"agree": 2, "disagree": 0}, "on_each_pair's_order": {"agree": 0, "disagree": 1}}, "HSE06-D3(BJ) against r²SCAN+rVV10": {"on_each_member's_sign": {"agree": 2, "disagree": 0}, "on_each_pair's_order": {"agree": 1, "disagree": 0}, "mean_difference": 0.17, "mean_absolute_difference_as_percent_of_the_mean_size": 61.8, "mean_absolute_difference_in_changes_between_members_as_percent_of_their_mean_size": 160.0}, "rev-vdW-DF2 against r²SCAN+rVV10": {"on_each_member's_sign": {"agree": 2, "disagree": 0}, "on_each_pair's_order": {"agree": 1, "disagree": 0}, "mean_difference": 0.075, "mean_absolute_difference_as_percent_of_the_mean_size": 27.3, "mean_absolute_difference_in_changes_between_members_as_percent_of_their_mean_size": 20.0}, "RPBE against r²SCAN+rVV10": {"on_each_member's_sign": {"agree": 2, "disagree": 0}, "on_each_pair's_order": {"agree": 0, "disagree": 1}, "mean_difference": 0.6, "mean_absolute_difference_as_percent_of_the_mean_size": 218.2, "mean_absolute_difference_in_changes_between_members_as_percent_of_their_mean_size": 320.0}, "ωB97M-V on a cluster against r²SCAN+rVV10": {"on_each_member's_sign": {"agree": 2, "disagree": 0}, "on_each_pair's_order": {"agree": 1, "disagree": 0}, "mean_difference": 0.22, "mean_absolute_difference_as_percent_of_the_mean_size": 80.0, "mean_absolute_difference_in_changes_between_members_as_percent_of_their_mean_size": 0.0}}}, {"quantity": "the adsorption energy, in eV", "methods_and_checks": ["Plane-wave PAW DFT on slabs in VASP 6.6.1, with no zero-point terms. A learned potential proposed the structures, r²SCAN+rVV10 converged them, and any other method is a single point on those. Where 17 saddles from the same search were set against experiments, mostly for small molecules on silicon and metals, r²SCAN+rVV10's energy from the gas was off by 0.38 eV on average (70% of their mean size), and too low in 16. Against seven measured activation energies of eliminations from silanes, halodisilanes and germanes in the gas, r²SCAN+rVV10 with zero-point terms was off by 0.18 eV on average (8%), and missed our mark on the changes between like reactions (0.28 eV off, or about 100% of their mean size). On those molecules ωB97M-V (7%) and CCSD(T) (5%) met our marks. The highest step of one atom's removal didn't predict the measured activation energies of eight whole etches of Si and SiO₂, and missed our mark. Three of those, all by halogens or their atoms, had a stage for which no path to a stable product was found, and the other five were off by 0.8 eV on average (about 80%). These checks, and any counts of repeated searches, are from calculations in our DFT code, another code. The quickest 26 of 28 steps that were searched afresh in both codes had the same sort of outcome, though in one a search found only a part of the path. Their r²SCAN+rVV10 barriers and other energies differed by a mean 0.018 eV (under 2%), and by at most 0.05 eV but for two reaction energies (0.13 and 0.28 eV), whose searches probably found different products. The other 2 weren't compared. RPBE has no dispersion term, so can put a state that dispersion binds, as it does a large adsorbed molecule, far too high. The methods' agreement is therefore also counted without it. A value “on a cluster” is a hybrid's on the slab, corrected to the named method on a cluster that is cut from it, and so isn't independent of that hybrid's."], "members": [{"member": "HF", "note": "Its own record lists a doubt.", "r²SCAN+rVV10": -0.74, "HSE06-D3(BJ)": -0.65, "rev-vdW-DF2": -0.67, "RPBE": -0.32}, {"member": "H₂O", "note": "Its own record lists a doubt. Its path starts after some of the surface's atoms have changed their bonds, whose barrier wasn't calculated.", "r²SCAN+rVV10": -0.87, "HSE06-D3(BJ)": -0.79, "rev-vdW-DF2": -0.8, "RPBE": -0.34}], "agreement": {"margin": 0.03, "all methods but RPBE": {"on_each_member's_sign": {"agree": 2, "disagree": 0}, "on_each_pair's_order": {"agree": 1, "disagree": 0}}, "all methods": {"on_each_member's_sign": {"agree": 2, "disagree": 0}, "on_each_pair's_order": {"agree": 0, "disagree": 0, "too_close_to_tell": 1}}, "HSE06-D3(BJ) against r²SCAN+rVV10": {"on_each_member's_sign": {"agree": 2, "disagree": 0}, "on_each_pair's_order": {"agree": 1, "disagree": 0}, "mean_difference": 0.085, "mean_absolute_difference_as_percent_of_the_mean_size": 10.6, "mean_absolute_difference_in_changes_between_members_as_percent_of_their_mean_size": 7.7}, "rev-vdW-DF2 against r²SCAN+rVV10": {"on_each_member's_sign": {"agree": 2, "disagree": 0}, "on_each_pair's_order": {"agree": 1, "disagree": 0}, "mean_difference": 0.07, "mean_absolute_difference_as_percent_of_the_mean_size": 8.7, "mean_absolute_difference_in_changes_between_members_as_percent_of_their_mean_size": 0.0}, "RPBE against r²SCAN+rVV10": {"on_each_member's_sign": {"agree": 2, "disagree": 0}, "on_each_pair's_order": {"agree": 0, "disagree": 0, "too_close_to_tell": 1}, "mean_difference": 0.475, "mean_absolute_difference_as_percent_of_the_mean_size": 59.0, "mean_absolute_difference_in_changes_between_members_as_percent_of_their_mean_size": 84.6}}}, {"quantity": "the reaction energy, in eV", "methods_and_checks": ["Plane-wave PAW DFT on slabs in VASP 6.6.1, with no zero-point terms. A learned potential proposed the structures, r²SCAN+rVV10 converged them, and any other method is a single point on those. Where 17 saddles from the same search were set against experiments, mostly for small molecules on silicon and metals, r²SCAN+rVV10's energy from the gas was off by 0.38 eV on average (70% of their mean size), and too low in 16. Against seven measured activation energies of eliminations from silanes, halodisilanes and germanes in the gas, r²SCAN+rVV10 with zero-point terms was off by 0.18 eV on average (8%), and missed our mark on the changes between like reactions (0.28 eV off, or about 100% of their mean size). On those molecules ωB97M-V (7%) and CCSD(T) (5%) met our marks. The highest step of one atom's removal didn't predict the measured activation energies of eight whole etches of Si and SiO₂, and missed our mark. Three of those, all by halogens or their atoms, had a stage for which no path to a stable product was found, and the other five were off by 0.8 eV on average (about 80%). These checks, and any counts of repeated searches, are from calculations in our DFT code, another code. The quickest 26 of 28 steps that were searched afresh in both codes had the same sort of outcome, though in one a search found only a part of the path. Their r²SCAN+rVV10 barriers and other energies differed by a mean 0.018 eV (under 2%), and by at most 0.05 eV but for two reaction energies (0.13 and 0.28 eV), whose searches probably found different products. The other 2 weren't compared. RPBE has no dispersion term, so can put a state that dispersion binds, as it does a large adsorbed molecule, far too high. The methods' agreement is therefore also counted without it. A value “on a cluster” is a hybrid's on the slab, corrected to the named method on a cluster that is cut from it, and so isn't independent of that hybrid's."], "members": [{"member": "HF", "note": "Its own record lists a doubt. It's to the lowest product found. The path's own is +0.46 eV in r²SCAN+rVV10. ", "r²SCAN+rVV10": 0.22, "HSE06-D3(BJ)": 0.22, "rev-vdW-DF2": 0.04, "RPBE": -0.6}, {"member": "H₂O", "note": "Its own record lists a doubt. Its path starts after some of the surface's atoms have changed their bonds, whose barrier wasn't calculated. It's to the lowest product found. The path's own is +0.83 eV in r²SCAN+rVV10. ", "r²SCAN+rVV10": 0.7, "HSE06-D3(BJ)": 0.67, "rev-vdW-DF2": 0.51, "RPBE": -0.09}], "agreement": {"margin": 0.03, "all methods but RPBE": {"on_each_member's_sign": {"agree": 2, "disagree": 0}, "on_each_pair's_order": {"agree": 1, "disagree": 0}}, "all methods": {"on_each_member's_sign": {"agree": 0, "disagree": 2}, "on_each_pair's_order": {"agree": 1, "disagree": 0}}, "HSE06-D3(BJ) against r²SCAN+rVV10": {"on_each_member's_sign": {"agree": 2, "disagree": 0}, "on_each_pair's_order": {"agree": 1, "disagree": 0}, "mean_difference": -0.015, "mean_absolute_difference_as_percent_of_the_mean_size": 3.3, "mean_absolute_difference_in_changes_between_members_as_percent_of_their_mean_size": 6.2}, "rev-vdW-DF2 against r²SCAN+rVV10": {"on_each_member's_sign": {"agree": 2, "disagree": 0}, "on_each_pair's_order": {"agree": 1, "disagree": 0}, "mean_difference": -0.185, "mean_absolute_difference_as_percent_of_the_mean_size": 40.2, "mean_absolute_difference_in_changes_between_members_as_percent_of_their_mean_size": 2.1}, "RPBE against r²SCAN+rVV10": {"on_each_member's_sign": {"agree": 0, "disagree": 2}, "on_each_pair's_order": {"agree": 1, "disagree": 0}, "mean_difference": -0.805, "mean_absolute_difference_as_percent_of_the_mean_size": 175.0, "mean_absolute_difference_in_changes_between_members_as_percent_of_their_mean_size": 6.3}}}]}